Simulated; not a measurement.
{"formula": "Hf2AuC", "space_group": "R-3m", "property": "relaxed structure and formation energy", "method": {"name": "r²SCAN", "program": "our DFT code", "known_error": "On alloys and other crystals with few anions or none in our tests, it missed measured formation enthalpies by 0.05 eV per atom and volumes by 1.5% on average. Its competing phases and elements may have used any of our builds. Put on one zero, their energies agreed within 0.13 meV per atom in nine of ten, but about one magnetic run in fifty ended in another state."}, "notes": ["A learned potential took the relaxation's first steps, and DFT finished it. No distortion of lower symmetry was looked for, except any that an order of spins or orbitals brings, so the crystal may be unstable against one.", "The values with spin–orbit coupling rest on a further run, with no atom moved. All the others leave it out. In our tests on six compounds, our DFT code and VASP differed by 0.01 eV per atom on average in the coupling's effect on the formation energy.", "The hull is built from a list of measured and predicted phases of these elements, in the same method. Most of those were relaxed by a learned potential and then loosely by DFT, which in a few left the potential's cell as it was.", "In our tests the cohesive energies of 22 transition metals missed by 0.4 eV per atom on average, and a compound carries its elements' errors in proportion.", "The states at the Fermi level are averaged over about 0.1 eV.", "The formation energy is relative to hcp Hf, fcc Au and graphite."], "values": {"formation_energy_eV_per_atom": -0.794, "energy_above_hull_meV_per_atom": 51, "cohesive_energy_eV_per_atom": 6.73, "band_gap_eV": 0.0, "states_at_fermi_level_per_eV_per_atom": 0.47, "unenhanced_sommerfeld_coefficient_mJ_per_K2_per_mol_of_atoms": 1.11, "density_g_per_cm3": 14.3, "volume_Å3_per_atom": 16.42, "magnetic_order": "none", "formation_energy_with_spin_orbit_eV_per_atom": -0.804, "band_gap_with_spin_orbit_eV": 0.0, "states_at_fermi_level_with_spin_orbit_per_eV_per_atom": 0.44, "dimensions_of_bonding": 3, "is_polar": false, "nearest_neighbours_Å": {"Hf–C": 2.29, "Hf–Au": 2.93}, "neighbours": {"Hf": "3 C at 2.29 Å, 3 Au at 2.93 Å and 9 Hf (3 at 3.18 and 6 at 3.28 Å)", "Au": "6 Hf at 2.93 Å and 6 Au at 3.28 Å [cuboctahedron]", "C": "6 Hf at 2.29 Å [CHf₆ octahedron]"}, "lowest_mixture_of_other_formulas": [{"formula": "Hf7AuC5", "space_group": "Cmcm", "share_of_atoms": 0.65, "formation_energy_eV_per_atom": -0.975, "structure_is_by_analogy": true}, {"formula": "Hf3Au4", "space_group": "I4/mmm", "share_of_atoms": 0.35, "formation_energy_eV_per_atom": -0.602, "structure_is_from": "OQMD"}], "energy_above_that_mixture_meV_per_atom": 51}, "structure": {"cell": {"a": 3.284, "c": 21.109}, "sites": [["Hf", "6c", 0, 0, 0.2272], ["Au", "3a", 0, 0, 0], ["C", "3b", 0, 0, 0.5]], "relaxed_in": "r²SCAN", "before_relaxation": {"source": "a calculated one from the Alexandria database", "space_group": "R-3m", "cell": {"a": 3.292, "c": 21.269}, "sites": [["Hf", "6c", 0, 0, 0.2267], ["Au", "3a", 0, 0, 0], ["C", "3b", 0, 0, 0.5]]}}, "notes_on_the_results": {"notes": ["Through its 3 C, Hf shares edges with 3 Hf, and corners with 9 Hf (Hf–C–Hf 92 to 180°). That count leaves out Au.", "Another structure of this formula, one from OQMD in space group Cmcm, lies 46 meV per atom below the crystal. That structure has a formation energy of −0.840 eV per atom and 16.0 Å³ per atom, and is listed with 8 atoms in its primitive cell. On its own mesh of k-points, that structure's gap is zero in r²SCAN.", "No lower state came from starting with parallel spins."]}, "run_times": {"relaxation_and_ground_state": ["The learned potential PET-MAD, first guess at the structure, which DFT may not use (4 atoms): 8 s on 4 vCPUs (AMD EPYC).", "Our DFT code, r²SCAN single point, 4 runs (4 atoms): from 7 s (578 k-points, light settings) to 13 s (578 k-points, spin-polarised, light settings) on 4 vCPUs (Intel Xeon), summing to 41 s.", "Our DFT code, r²SCAN relaxation (4 atoms, 722 k-points, 5 steps): 16 s on 4 vCPUs (Intel Xeon).", "Our DFT code, r²SCAN relaxation (4 atoms, 3,200 k-points, 4 steps): 12 s on 16 vCPUs (Intel Xeon).", "Our DFT code, r²SCAN single point with band energies (4 atoms, 722 k-points, bands at 319 k-points): 22 s on 4 vCPUs (Intel Xeon).", "Our DFT code, r²SCAN single point with density of states (4 atoms, 2,700 k-points): 29 s on 4 vCPUs (Intel Xeon).", "Our DFT code, r²SCAN+SOC single point with density of states (4 atoms, 2,700 k-points): 9 s on 16 vCPUs (AMD EPYC).", "Together these used 13 vCPU-minutes."]}}